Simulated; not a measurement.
{"formula": "CuInCrTe3", "space_group": "P2_1/m", "property": "band gap", "method": {"name": "HSE06, without phonons or spin–orbit coupling", "program": "dft", "known_error": "In our tests HSE06 left no gap in two magnets that are measured to have one of about 1 eV or more."}, "notes": ["The calculation keeps the crystal's symmetry, so it could miss a gap that needs orbitals or charges to order, or atoms to pair.", "The remaining notes are on the crystal's structure and ground state.", "r²SCAN+rVV10 can give a metal moments that are too large, or that the real one lacks, and can choose the wrong order."], "caution": "The crystal's structure or ground state is in some doubt; see the notes after the results.", "values": {"band_gap_eV": 0.0}, "structure": {"cell": {"a": 8.3, "b": 4.013, "c": 9.525, "beta": 106.71}, "sites": [["Cu", "2e", 0.0732, 0.25, 0.0781], ["In", "2e", 0.2057, 0.25, 0.7507], ["Cr", "2e", 0.6781, 0.25, 0.6586], ["Te", "2e", 0.1009, 0.25, 0.3609], ["Te", "2e", 0.5542, 0.25, 0.359], ["Te", "2e", 0.7454, 0.25, 0.9621]], "relaxed_in": "r²SCAN+rVV10", "starting_structure": "a calculated one from the Alexandria database"}, "ground_state": {"method": "r²SCAN+rVV10", "program": "dft", "energy_above_hull_meV_per_atom": 93, "band_gap_eV": 0.0, "band_gap_with_spin_orbit_eV": 0.0, "magnetic_order": "antiferromagnetic"}, "notes_on_the_results": {"notes": ["The remaining notes are on the crystal's structure and ground state.", "The crystal's relaxation moved far from the starting structure."]}, "run_times": {"this_property": ["HSE06 single point with band energies, 2 runs (24 atoms, 30 k-points, bands at 12 k-points, spin-polarised): 1.7 to 1.8 min each on 32 vCPUs (AMD EPYC).", "PBEsol+U single point, 6 runs (24 atoms, 6 k-points, spin-polarised): 24 to 51 s each on 4 vCPUs (Intel Xeon), summing to 4.1 min.", "PBEsol+U search for the lowest filling of the orbitals (24 atoms, 6 k-points, spin-polarised, light settings): 42 s on 4 vCPUs (Intel Xeon).", "Together these used 2.2 vCPU-hours."]}}